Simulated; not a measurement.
{"formula": "BiFe(AsO4)2", "space_group": "I-4m2", "property": "orbital make-up of the electronic states", "method": {"name": "r²SCAN+U (U = 2.5 eV on Fe), with Löwdin's projections of the states", "program": "our DFT code", "known_error": "In our tests on eleven compounds of Cr to Ni, VASP's U, which acts on other orbitals than our DFT code's, gave the d states 1 to 9 points more of the valence edge, in one made the lowest empty state another band's, and moved the d states' centre up by up to 0.4 eV and the anion's p down by up to 0.6 in the five where those were compared, while another choice of orbitals often changes a share by 10 to 60% of itself."}, "notes": ["Our DFT code projects the states on free atoms' orbitals, made orthogonal by Löwdin's method, and our own script averages over energy, so counts and shares are approximate.", "A shell's centre is the mean energy of the middle 80% of its filled states, over all its element's atoms, and its marks are the means around their 10% and 90% points. Its count includes its share of the bonds, so a formally empty shell has one too.", "What a shell has below the lowest energy that is counted, as in the 2s bands of N, O and F, is left out, so its count can be short.", "Energies are from the valence-band top, and states are counted down to −12 eV, or −17 for Bi 6s and As 4s. A shell may have gaps between its marks, so its centre is a mean and needn't be a level. Weight in a distant band can pull a mark far out, and the centre too.", "The U lowers the filled states of the shell that it acts on and raises the empty ones, so these figures depend on its size.", "The shares of the highest filled and the lowest empty state are means over any states that are degenerate with them. Those within 0.3 eV can differ, since a flatter band nearby can outweigh that state.", "The rest of the states lies in shells that aren't named, such as most elements' outer s, or in no orbital, as between the atoms. Most metals' empty p shells aren't projected on, so their neighbours' counts and shares take in part of that weight.", "These states are calculated without spin–orbit coupling, which would split Bi 6p.", "The remaining notes are on the crystal's structure and ground state.", "In our tests on oxides, the gap in r²SCAN with a U missed measured ones by 0.5 eV on average, and was about as often too wide as too narrow.", "r²SCAN+U can choose the wrong magnetic order, or give one to a crystal that really has none."], "structure": {"cell": {"a": 7.011, "c": 6.182}, "sites": [["Bi", "2a", 0, 0, 0], ["Fe", "2c", 0, 0.5, 0.25], ["As", "2b", 0, 0, 0.5], ["As", "2d", 0, 0.5, 0.75], ["O", "8i", 0.1908, 0, 0.6696], ["O", "8i", 0.3272, 0, 0.0596]], "relaxed_in": "r²SCAN+U (U = 2.5 eV on Fe)", "starting_structure": "a calculated one from the Alexandria database"}, "values": {"filled_shells": {"Bi 6s": {"electrons_per_atom": 1.9, "centre_eV": -7.49, "lower_mark_eV": -11.0, "upper_mark_eV": -0.5}, "Bi 6p": {"electrons_per_atom": 1.1, "centre_eV": -5.01, "lower_mark_eV": -8.0, "upper_mark_eV": -2.8}, "Fe 3d": {"electrons_per_atom": 5.6, "centre_eV": -7.57, "lower_mark_eV": -8.4, "upper_mark_eV": -3.7}, "As 4s": {"electrons_per_atom": 0.5, "centre_eV": -9.53, "lower_mark_eV": -10.9, "upper_mark_eV": -7.0}, "As 4p": {"electrons_per_atom": 1.2, "centre_eV": -5.67, "lower_mark_eV": -7.2, "upper_mark_eV": -3.8}, "O 2p": {"electrons_per_atom": 5.0, "centre_eV": -3.53, "lower_mark_eV": -7.4, "upper_mark_eV": -1.7}}, "shares_within_0.3_eV_of_the_valence_band_top_percent": {"O 2p": 70, "Bi 6s": 25, "Fe 3d": 1, "As 4p": 1, "the rest": 3}, "shares_within_0.3_eV_of_the_conduction_band_bottom_percent": {"Fe 3d": 85, "O 2p": 11, "As 4p": 1, "As 4s": 1, "the rest": 2}, "shares_of_the_highest_filled_state_percent": {"O 2p": 71, "Bi 6s": 25, "Fe 3d": 1, "the rest": 3}, "shares_of_the_lowest_empty_state_percent": {"Fe 3d": 94, "O 2p": 4, "As 4p": 1, "the rest": 1}}, "ground_state": {"method": "r²SCAN+U", "program": "our DFT code", "energy_above_hull_meV_per_atom": 133, "magnetic_order": "antiferromagnetic"}, "run_times": {"this_property": ["Our DFT code, r²SCAN+U single point with density of states (24 atoms, 108 k-points, 726-point k-mesh for the density of states, spin-polarised): 3.3 min on 16 vCPUs (AMD EPYC)."]}}